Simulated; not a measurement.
{"formula": "Ta6Zn7", "space_group": "R-3m", "property": "plasma frequency and Fermi velocity", "method": {"name": "r²SCAN", "program": "The DFT code and BoltzTraP2 26.3.1", "known_error": "In our tests on 28 metals, its plasma frequencies missed the measured ones by 13% in the median and were mostly too high, most of all in the magnets Fe and FeSn, at 1.7 and 2.6 times the measured."}, "notes": ["BoltzTraP2 interpolated the bands from 826 irreducible k-points. The sums over the Fermi surface are at 300 K, without spin–orbit coupling. The plasma frequency is Drude's, unscreened. All electrons are taken to have one mean free path λ, which isn't calculated. Correlations that make electrons heavier are left out."], "values": {"plasma_frequency_eV": 2.39, "rms_fermi_velocity_1e5_m_per_s": 3.29, "resistivity_times_mean_free_path_1e-16_ohm_m2": 30.8, "lowest_plasma_frequency_eV": 2.04, "highest_plasma_frequency_eV": 2.98, "resistivity_times_mean_free_path_along_best_axis_1e-16_ohm_m2": 22.3, "resistivity_times_mean_free_path_along_worst_axis_1e-16_ohm_m2": 38.2}, "structure": {"cell": {"a": 5.016, "c": 27.309}, "sites": [["Ta", "6c", 0, 0, 0.1648], ["Ta", "6c", 0, 0, 0.3506], ["Ta", "6c", 0, 0, 0.4544], ["Zn", "3a", 0, 0, 0], ["Zn", "18h", 0.1641, 0.8359, 0.7419]], "relaxed_in": "r²SCAN", "starting_structure": "a calculated one from the Materials Project"}, "ground_state": {"method": "r²SCAN", "program": "dft", "energy_above_hull_meV_per_atom": 0, "magnetic_order": "none"}, "notes_on_the_results": {"notes": ["The plasma frequency is 2.04 eV in the ab plane and 2.98 along c, with a root mean square of 2.39.", "The resistivity times λ is 38.2 × 10⁻¹⁶ Ω m² in the ab plane and 22.3 along c, with a harmonic mean of 30.8."]}, "run_times": {"this_property": ["r²SCAN single point with band energies (13 atoms, 256 k-points, bands at 50 k-points): 22 s on 4 vCPUs (AMD EPYC).", "r²SCAN single point with band energies, 6 runs (13 atoms, 256 k-points): from 10 s (bands at 132 k-points) to 24 s (bands at 826 k-points) on 16 vCPUs (AMD EPYC), summing to 91 s.", "BoltzTraP2, band interpolation and Boltzmann transport, 4 runs (13 atoms, 7 bands): from 4 s (50 irreducible k-points) to 8 s (826 irreducible k-points) on 4 vCPUs (AMD EPYC), summing to 20 s.", "Together these used 27 vCPU-minutes."]}}